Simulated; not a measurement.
{"formula": "Hf2Cu2Ga", "space_group": "P4/mbm", "property": "orbital make-up of the electronic states", "method": {"name": "r²SCAN, with Löwdin's projections of the states", "program": "our DFT code", "known_error": "In our tests on 61 crystals, our DFT code and VASP agreed within 0.05 eV on a centre and 1 point on a share nine times in ten, but another choice of orbitals often changes a share by 10 to 60% of itself, and typically moves a centre by 0.1 eV, or by 0.3 for an early metal's d and 0.7 for a metal's p."}, "notes": ["Our DFT code projects the states on free atoms' orbitals, made orthogonal by Löwdin's method, and our own script averages over energy, so counts and shares are approximate.", "A shell's centre is the mean energy of the middle 80% of its filled states, over all its element's atoms, and its marks are the means around their 10% and 90% points. Its count includes its share of the bonds, so a formally empty shell has one too.", "Energies are from the Fermi level, and states are counted down to −12 eV, or −17 for Hf 5d, Ga 4s and Ga 4p. A shell may have gaps between its marks, so its centre is a mean and needn't be a level. Weight in a distant band can pull a mark far out, and the centre too.", "Densities of states are of both spins, and are converged to about 5%, except beside narrow peaks and in dips. Those at the Fermi level are averaged over about 0.1 eV, so beside a steep edge they take in its tail.", "The rest of the states lies in shells that aren't named, such as most elements' outer s, or in no orbital, as between the atoms. Most metals' empty p shells aren't projected on, so their neighbours' counts and shares take in part of that weight.", "These states are calculated without spin–orbit coupling, which would split Hf 5d."], "values": {"filled_shells": {"Hf 5d": {"electrons_per_atom": 3.1, "centre_eV": -2.16, "lower_mark_eV": -5.4, "upper_mark_eV": -0.3}, "Cu 3d": {"electrons_per_atom": 9.6, "centre_eV": -3.71, "lower_mark_eV": -4.5, "upper_mark_eV": -2.6}, "Ga 4s": {"electrons_per_atom": 1.2, "centre_eV": -6.94, "lower_mark_eV": -8.7, "upper_mark_eV": -2.6}, "Ga 4p": {"electrons_per_atom": 2.8, "centre_eV": -2.79, "lower_mark_eV": -5.9, "upper_mark_eV": -0.5}}, "states_at_the_fermi_level_per_eV_per_atom": 0.49, "mean_states_per_eV_per_atom_in_ranges_from_the_fermi_level": {"−1.5 to 0 eV": 0.72, "−0.3 to 0 eV": 0.65, "0 to 0.3 eV": 0.44, "0 to 1.5 eV": 0.5}, "shares_at_the_fermi_level_percent": {"Hf 5d": 64, "Ga 4p": 13, "Cu 3d": 11, "Ga 4s": 1, "the rest": 11}, "states_at_the_fermi_level_per_eV_per_atom_of_its_element": {"Hf 5d": 0.79, "Cu 3d": 0.14, "Ga 4s": 0.013, "Ga 4p": 0.31}}, "structure": {"cell": {"a": 6.509, "c": 3.867}, "sites": [["Hf", "4g", 0.17, 0.67, 0], ["Cu", "4h", 0.3693, 0.8693, 0.5], ["Ga", "2b", 0, 0, 0.5]], "relaxed_in": "r²SCAN", "starting_structure": "a calculated one from the Alexandria database"}, "ground_state": {"method": "r²SCAN", "program": "our DFT code", "energy_above_hull_meV_per_atom": 46, "magnetic_order": "none"}, "notes_on_the_results": {"notes": ["Within 1.5 eV of the Fermi level the density of states, per eV and atom and averaged over about 0.1 eV, is highest (1.00) at −0.45 eV. It stays above half of that from −1.38 to −0.03 eV. Within 1.5 eV of the Fermi level it is lowest (0.25) at +0.45 eV."]}, "run_times": {"this_property": ["Our DFT code, r²SCAN single point with density of states (10 atoms, 324 k-points, 1,700-point k-mesh for the density of states): 29 s on 16 vCPUs (Intel Xeon)."]}}